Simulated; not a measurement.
{"formula": "Mg3Pt2Cu", "space_group": "Cmmm", "property": "optical response and colour of a metal", "method": {"name": "r²SCAN", "program": "dft", "known_error": "In our tests on 21 metals, its reflectance near 633 nm missed the measured one by 4 percentage points in the median, but by 19 to 28 in copper, TiN and AuAl₂, and in an earlier test by 38 in VN."}, "notes": ["The spectrum is that of independent particles, without local fields or spin–orbit coupling. The free electrons' damping isn't calculated, but taken as 0.1 eV. The transitions between bands are smeared by 0.1 eV, and their lifetimes, which would smooth peaks and dips, are left out.", "A reflectance is a flat surface's at normal incidence, and the colour is that of its mirror reflection in daylight. They and ε are means over polarisations. The film is free-standing and has that mean ε, and the sunlight is AM1.5G. The sphere is far smaller than the wavelength, and a value for a range is a mean over photon energy.", "The lowest plasmon is taken as the first energy at which ε₁ rises through zero with an ε₂ under 2, or under 5 if that zero is sharp. The strongest peak of energy loss can lie far higher. Over 8 eV ε₁ often grazes zero, so the plasmon can be many eV wide, and another zero could have counted. Its energy hasn't been tested against measurement."], "values": {"unscreened_plasma_energy_of_free_electrons_eV": 6.97, "least_unscreened_plasma_energy_over_polarisations_eV": 6.9, "polarisation_of_plasmon_and_onset": "none, as they are those of the mean ε", "lowest_plasmon_eV": 14.66, "interband_onset_eV": null, "reflectance_percent": {"450 nm": 64, "550 nm": 70, "633 nm": 73, "650 nm": 74}, "permittivity_at_633_nm": {"ε1": -14, "ε2": 12}, "interband_ε2": {"0.5 eV": 95, "0.75 eV": 67, "1 eV": 28, "1.25 eV": 17, "1.5 eV": 14, "2 eV": 11, "3 eV": 6.8, "5 eV": 4.2}, "plasmonic_quality_−ε1/ε2_at_633_nm": 1.2, "colour_CIELAB": {"L*": 87, "a*": 0, "b*": 5, "C*": 5}, "sunlight_absorbed_by_an_opaque_piece_percent": 22, "daylight_through_a_10_nm_film_percent": 31, "width_of_hyperbolic_range_eV": 0.0, "absorption_of_a_small_sphere_in_water_um2_per_um3": {"400 to 700 nm": 21, "700 to 1350 nm": 2.7}, "mean_interband_ε2_from_800_to_2500_nm": 41}, "structure": {"cell": {"a": 4.258, "b": 12.809, "c": 3.392}, "sites": [["Mg", "2a", 0, 0, 0], ["Mg", "4i", 0, 0.3314, 0], ["Pt", "4j", 0, 0.1629, 0.5], ["Cu", "2c", 0.5, 0, 0.5]], "relaxed_in": "r²SCAN", "starting_structure": "a calculated one from the Alexandria database"}, "ground_state": {"method": "r²SCAN", "program": "dft", "energy_above_hull_meV_per_atom": 57, "magnetic_order": "none"}, "notes_on_the_results": {"notes": ["The free electrons' plasma energy is 6.97 eV (6.9 along a, 6.9 along b and 7.1 along c). The mean ε₁ first rises through zero at 7.25 eV, but with an ε₂ of 2.7 that is too damped to count as a plasmon. With such a loss a zero counts only if its width is under a fifth of its energy, and this one's width is more than that energy. The lowest zero that is sharp, or has little loss, is the plasmon at 14.66 eV.", "The mean ε₂ of the transitions between bands is already over 1 at 0.3 eV, the lowest energy that is looked at, so no onset is given. A clear window, in which it stays under 1 just above the plasmon, is looked for only where the plasmon lies under 5 eV.", "At 633 nm, depending on the polarisation, it reflects 70% along a, 73% along b and 77% along c, a contrast of 8 points by the unrounded values.", "The absorption of a small sphere of it in water has no strong, clear peak between 0.5 and 5 eV, but rises to 111 μm² per μm³ by 5 eV. The sphere's plasmon needs ε₁ near −3.5 and a small ε₂.", "From 7.14 eV to 7.48 eV, ε₁ is negative for one polarisation and positive for another. But to count as hyperbolic it has to be larger in size than ε₂ in both, and no such range is 0.05 eV wide. Within that stretch it comes nearest at 7.22 eV, where ε is −0.05 + 2.8i along a, −0.05 + 2.6i along b and 0.05 + 2.7i along c."]}, "run_times": {"this_property": ["r²SCAN single point with independent-particle optics (6 atoms, 660 k-points, 330-point k-mesh for the optics, 84 bands, k·p interpolation between the k-points): 68 s on 4 vCPUs (AMD EPYC)."]}}